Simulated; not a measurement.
{"material": "A monolayer of Si₂STe (Si and S above, Si and Te below), of SnS's type", "series": ["Monolayers of SnS's type, with X and S above, X and Te below: the element X changes", "Monolayers of SnS's type, with Si and X above, Si and Te below: the element X changes", "Monolayers of SnS's type, with Si and S above, Si and X below: the element X changes"], "method": "Plane-wave PAW DFT in VASP, with static nuclei and a dipole correction, for a free-standing layer. It's relaxed in r²SCAN+rVV10 at 500 eV and 10×10 k-points, and everything is relaxed again in each of r²SCAN, PBEsol and LDA. In PBEsol and LDA, in which some of its forms have small gaps, the energies of its path and forms are instead from single points on those structures, with 20×20 k-points. The polar form's lattice is relaxed. HSE06 gives single points on the r²SCAN+rVV10 structures, at 350 eV and 8×8 k-points. Levels are generalised Kohn–Sham ones, on the mesh and the lines of symmetry, or for HSE06 on its mesh and at the main method's edges and valleys. Spin–orbit coupling is left out unless it's named, and starts with spin were tried in r²SCAN+rVV10. The layer's type of structure is assumed, and it may never have been made in that form. The polar form is tested by shaking it and relaxing it again without symmetry, in one cell. A reversal is the same in every cell, on the polar form's lattice. Its path is a climbing-image elastic band without symmetry, by way of the lowest of several forms that lie midway between the polarities. Any other of those that lies under that band's top gets a band too, and the lowest top, to within 1%, is the barrier. It's tested for a lower way beside it, by its curvatures or, if it's a midway form, by a shake. HSE06's barrier is only the highest of its energies at the summits and wells of r²SCAN+rVV10's path, and not its own saddle's. Real layers switch by nuclei and moving walls, so the barrier gives no coercive field or Curie temperature. The FFT grids are set by hand, so that compared runs share them, and VASP warns wherever one is under its accurate size.", "definitions": "The layer has two puckered planes, in a rectangular cell of 4 atoms. Its polar shift is the metals' along x (armchair), against the chalcogens that they face across the layer. The polarisation is the dipole per area, from Berry phases on the straight way from no shift, and the effective charge is a metal's share of that dipole over the shift. The potential's step is the electrostatic potential in the vacuum above less that below, and so is positive where the dipole points up. An electron's vacuum level is that much higher below than above. The barrier is the top of the path over the polar form, with that form's lattice held. A free lattice could instead turn its polar axis by way of the form with the shift along the diagonal, which lies far lower.", "known_errors": ["Against measurements, r²SCAN+rVV10's mean absolute error, as a share of their mean, is 0.4% for lattice constants (16 values; 8% in changes between like cases, with 15 of 16 the right way; mark met); 21% for polar displacements in the types of NbOI₂ and CuInP₂S₆ (8 values, mostly too low; 33% in changes between like cases, with 5 of 5 the right way; mark missed); 5% for the metals' pairing in NbOI₂'s type (3 values, mostly too high; 16% in changes between like cases, with 3 of 3 the right way; mark met); and it's right on whether one cell is polar, antipolar or centred for 17 of 17 compounds (mark met). The marks are our own, and were set beforehand. Nearly all those measurements are of bulk crystals, and some at room temperature. They don't include the lattices of SnS, SnSe, GeS or GeSe, on which the methods differ far more.", "Polarisations and barriers weren't checked against measurements. In an early sample of these monolayers, r²SCAN+rVV10's barriers differ from the RPA's by 4.6% (4 cases, mostly above, and 8% at worst). A barrier depends steeply on the lattice. Repeats with other shakes and four times the search found no lower form, and moved the relaxed barriers by up to 0.2 meV a cell in SnS, GeSe and In₂Se₃, and 2.5 meV (0.9%) in CuInP₂S₆.", "In an early sample, Quantum ESPRESSO differs from VASP by 0.1% (2 cases, mostly below, and 0.8% at worst) in the polarisation, and 3.0% (2 cases, and 47% at worst) in the barrier. Each such percentage is the sum of the differences' sizes over the sum of the values'. A later case can differ by more than the sample's worst.", "Band edges and gaps weren't checked against measurements. These methods' gaps, HSE06's included, are usually under a free layer's quasiparticle gap."], "doubts": ["Some of these results are doubtful; see the notes after them."], "verdict": {"r²SCAN+rVV10": "The polar form is a local minimum.", "r²SCAN": "The polar form is a local minimum.", "PBEsol": "The polar form is a local minimum.", "LDA": "The polar form is a local minimum.", "methods_agree_on_whether_it_has_a_stable_polar_form": "yes", "lower_forms": "Another form, listed below or met on the path of reversal, lies under it by at least 851 meV a cell in r²SCAN+rVV10, 540 meV a cell in r²SCAN, 787 meV a cell in PBEsol and 758 meV a cell in LDA."}, "form_relaxed_from_a_polar_start": {"r²SCAN+rVV10": {"lattice_A": [4.608, 3.706], "thickness_A": 2.58, "polar_shift_A": 0.627}, "r²SCAN": {"lattice_A": [4.811, 3.671], "thickness_A": 2.54, "polar_shift_A": 0.728}, "PBEsol": {"lattice_A": [4.169, 3.815], "thickness_A": 2.61, "polar_shift_A": 0.39}, "LDA": {"lattice_A": [4.128, 3.796], "thickness_A": 2.61, "polar_shift_A": 0.378}, "r²SCAN+rVV10_bonds_A": ["Si: 1 S at 2.26, 2 Te at 2.63, 2 Te at 3.31", "Si: 2 S at 2.39, 1 Te at 2.69, 2 S at 3.63"], "polarisation_pC_per_m": {"r²SCAN": 576.0}, "effective_charge_e": {"r²SCAN": 4.4}, "potential's_step_V": {"r²SCAN+rVV10": -0.219, "r²SCAN": -0.186, "PBEsol": -0.263, "LDA": -0.252, "HSE06": -0.169}, "gap_eV": {"r²SCAN+rVV10": 0.986, "r²SCAN": 1.299, "PBEsol": 0.43, "PBEsol with spin–orbit coupling": 0.396, "LDA": 0.375, "HSE06": 1.268}, "valence_and_conduction_edges_against_the_vacuum_above_eV": {"r²SCAN+rVV10": [-4.698, -3.712], "r²SCAN": [-5.001, -3.702], "PBEsol": [-4.137, -3.707], "PBEsol with spin–orbit coupling": [-4.108, -3.711], "LDA": [-4.236, -3.86], "HSE06": [-4.777, -3.51]}, "their_places": {"r²SCAN+rVV10": ["0.78 of the way from Γ to X", "0.11 of the way from Y to S"], "PBEsol with spin–orbit coupling": ["0.68 of the way from Γ to X", "0.19 of the way from X to S"], "HSE06": ["0.78 of the way from Γ to X", "0.11 of the way from Y to S"]}}, "other_forms'_energies_on_that_lattice_meV_per_cell": {"with no polar shift": {"r²SCAN+rVV10": 752.08, "r²SCAN": 1025.09, "PBEsol": 216.03, "LDA": 199.74, "HSE06": 804.3}, "with the shift turned along y": {"r²SCAN+rVV10": 603.29, "r²SCAN": 855.06, "PBEsol": 145.68, "LDA": 135.67}, "with the cell's two metals shifted opposite ways": {"r²SCAN+rVV10": 291.34, "r²SCAN": 326.17, "PBEsol": "relaxes to the polar form", "LDA": "relaxes to the polar form"}, "relaxed from a start with the two planes slid opposite ways, and the metals close together between the chalcogens": {"r²SCAN+rVV10": -715.93, "r²SCAN": -539.9, "PBEsol": -786.85, "LDA": -757.58}}, "other_forms'_energies_on_their_own_lattices_meV_per_cell": {"with no polar shift": {"r²SCAN+rVV10": 301.53, "r²SCAN": 340.77, "PBEsol": 130.82, "LDA": 124.47}, "with the shift along the diagonal": {"r²SCAN+rVV10": 114.37, "r²SCAN": 137.3, "PBEsol": 41.73, "LDA": 39.6}}, "reversal_with_the_lattice_held": {"barrier_meV_per_cell": {"r²SCAN+rVV10": 540.69, "r²SCAN": 733.46, "PBEsol": 145.68, "LDA": 135.67, "HSE06": 611.7}, "methods_agree_that_the_top_is_above_the_polar_form": "yes", "route": {"r²SCAN+rVV10": "Relaxed along its whole length. At its top the upper and lower metals' shifts are −0.13 and −0.17 Å along x, and their mean is 0.36 Å along y.", "r²SCAN": "Relaxed along its whole length. At its top the upper and lower metals' shifts are −0.20 and −0.23 Å along x, and their mean is 0.40 Å along y.", "PBEsol": "By the form with the shift turned along y, which is its top to within 0.5 meV.", "LDA": "By the form with the shift turned along y, which is its top to within 0.5 meV."}, "r²SCAN+rVV10_path": {"note": "The band also made a detour and came back. Those images are left out, and the short cut that this leaves wasn't relaxed.", "distance_over_all_atoms_A": [0.0, 0.34, 0.66, 1.02, 1.41, 1.94, 2.3], "energy_meV_per_cell": [0.0, 274.2, 315.2, 420.1, 540.7, 206.6, 0.0], "polar_shift_A": [0.63, 0.42, 0.19, 0.09, -0.15, -0.48, -0.63], "bonds_at_the_top_A": ["Si: 1 S at 2.18, 1 Te at 2.72, 1 Te at 2.73, 1 Te at 3.26, 1 Te at 3.27", "Si: 1 S at 2.52, 1 S at 2.61, 1 Te at 2.66, 1 S at 3.42, 1 S at 3.49"], "largest_force_left_at_the_top_eV_per_A": 0.015}}, "other_forms_in_larger_cells": {"search": "The learned potential PET-MAD relaxed 96 shaken starts in cells of 1×1, 2×1, 1×2, 3×1 and 2×2, on the polar form's lattice. r²SCAN+rVV10 then roughly relaxed its lowest other forms, which can lead back to one that is listed above.", "r²SCAN+rVV10": [{"cell": "2×2", "energy_over_the_polar_form_meV_per_cell": -851.0, "space_group_within_0.1_A": "P1", "size_of_its_step_V": 0.6, "thickness_A": 4.4}, {"cell": "3×1", "energy_over_the_polar_form_meV_per_cell": -541.0, "space_group_within_0.1_A": "P1", "size_of_its_step_V": 0.43, "thickness_A": 4.01}]}, "r²SCAN+rVV10_structure_relaxed_from_a_polar_start": {"cell_A": [[4.6075, 0.0, 0.0], [0.0, 3.7062, 0.0], [0.0, 0.0, 17.0]], "fractional_positions": {"Si": "0.1504 0.0000 0.5757; 0.5765 0.5000 0.4338", "S": "0.4736 0.5000 0.5639", "Te": "0.9813 0.0000 0.4243"}}, "notes_on_the_results": {"doubts": ["In r²SCAN+rVV10, r²SCAN, PBEsol and LDA the Berry phase can't be followed from no shift, as when the gap closes on the way. A polarisation is then given only if its last points are smooth, on the smallest branch that points the way in which it grows.", "In r²SCAN+rVV10, r²SCAN, PBEsol and LDA the gap closes with no polar shift or at the top, so those energies depend more on the k-mesh.", "In PBEsol and LDA the form with slid planes has little or no gap, so its energy depends more on the k-mesh."]}, "run_times": ["r²SCAN+rVV10 relaxation in VASP, 2 runs (4 atoms): 466 to 886 s each on 8 vCPUs (AMD EPYC, Intel Xeon).", "r²SCAN+rVV10 relaxation in VASP, 11 runs (4 to 12 atoms): 129 to 1,104 s each on 16 vCPUs (AMD EPYC).", "r²SCAN+rVV10 single point and bands in VASP (4 atoms): 103 s on 32 vCPUs (AMD EPYC).", "r²SCAN+rVV10 elastic band in VASP, 2 runs (4 atoms): 1,417 to 1,905 s each on 32 vCPUs (AMD EPYC).", "r²SCAN+rVV10 Berry phases in VASP (4 atoms): 318 s on 32 vCPUs (AMD EPYC).", "r²SCAN relaxation in VASP, 10 runs (4 atoms): 87 to 966 s each on 16 vCPUs (AMD EPYC).", "r²SCAN single point and bands in VASP (4 atoms): 190 s on 32 vCPUs (AMD EPYC).", "r²SCAN relaxation in VASP (4 atoms): 448 s on 8 vCPUs (AMD EPYC).", "r²SCAN elastic band in VASP, 3 runs (4 atoms): 390 to 1,834 s each on 32 vCPUs (AMD EPYC, Intel Xeon).", "r²SCAN Berry phases in VASP (4 atoms): 295 s on 32 vCPUs (AMD EPYC).", "PBEsol relaxation in VASP, 8 runs (4 atoms): 105 to 616 s each on 8 vCPUs (AMD EPYC, Intel Xeon).", "PBEsol single point and bands in VASP (4 atoms): 62 s on 16 vCPUs (AMD EPYC).", "PBEsol single point and bands with spin–orbit coupling in VASP (4 atoms): 178 s on 32 vCPUs (AMD EPYC).", "PBEsol relaxation in VASP, 2 runs (4 atoms): 178 to 355 s each on 16 vCPUs (AMD EPYC).", "PBEsol elastic band in VASP (4 atoms): 214 s on 32 vCPUs (AMD EPYC).", "PBEsol Berry phases in VASP (4 atoms): 170 s on 16 vCPUs (AMD EPYC).", "PBEsol single points in VASP, 8 runs (4 atoms): 56 to 152 s each on 16 vCPUs (AMD EPYC).", "PBEsol single points in VASP, 5 runs (4 atoms): 37 to 71 s each on 32 vCPUs (AMD EPYC, Intel Xeon).", "LDA relaxation in VASP, 8 runs (4 atoms): 123 to 471 s each on 8 vCPUs (AMD EPYC, Intel Xeon).", "LDA single point and bands in VASP (4 atoms): 131 s on 16 vCPUs (Intel Xeon).", "LDA relaxation in VASP, 2 runs (4 atoms): 143 to 179 s each on 16 vCPUs (Intel Xeon).", "LDA elastic band in VASP (4 atoms): 203 s on 32 vCPUs (AMD EPYC).", "LDA Berry phases in VASP (4 atoms): 165 s on 16 vCPUs (AMD EPYC).", "LDA single points in VASP, 8 runs (4 atoms): 45 to 152 s each on 16 vCPUs (AMD EPYC, Intel Xeon).", "LDA single points in VASP, 5 runs (4 atoms): 33 to 82 s each on 32 vCPUs (Intel Xeon).", "HSE06 single point in VASP, 7 runs (4 atoms): 468 to 726 s each on 32 vCPUs (AMD EPYC, Intel Xeon).", "r²SCAN+rVV10 single points with spin in VASP, 2 runs (4 atoms): 357 to 702 s each on 16 vCPUs (AMD EPYC, Intel Xeon).", "HSE06 Berry phases in VASP (4 atoms): 483 s on 16 vCPUs (AMD EPYC).", "a search for other forms with the learned potential PET-MAD (16 atoms): 108 s on 16 vCPUs (AMD EPYC).", "r²SCAN+rVV10 relaxation in VASP (16 atoms): 586 s on 32 vCPUs (AMD EPYC).", "r²SCAN+rVV10 single points in VASP, 2 runs (12 to 16 atoms): 106 to 157 s each on 16 vCPUs (AMD EPYC, Intel Xeon)."]}